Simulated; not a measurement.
{"property": "XPS core-level shifts at a defect", "host": "bulk 2H-WSe₂", "formula": "WSe2", "space_group": "P6_3/mmc", "defect": "a vacancy of W next to an interstitial H", "symbol": "v_W–H_i(+1)", "charge": 1, "series": ["Core-level shifts of the host's atoms around an interstitial guest next to a vacancy of W in bulk 2H-WSe₂"], "method": "Every value is calculated by DFT, and not measured, in the plane-wave PAW program VASP 6.6.1. The cell has 120 sites, on the measured lattice (Schutte et al., Journal of Solid State Chemistry, 1987, doi:10.1016/0022-4596(87)90057-0), with one mean-value k-point, a cutoff of 320 eV and the PAW files H, Se_GW and W_sv. The start is the lowest state of this charge in an earlier search of many sites, shapes and spins, in r²SCAN and HSE06. Its relaxation is in the meta-GGA r²SCAN, as a closed shell. That state's bonds, charges and core levels are used to choose at most three atoms, within 5.5 Å of the defect. On that structure, r²SCAN, the screened hybrid HSE06 and the GGA PBEsol give each one's binding energy as the difference of two total energies (ΔSCF), without and with a whole core hole. Its electron leaves the cell, the valence electrons relax, and the atoms and the other core electrons are held. The hole has no spin, and there is no spin–orbit coupling. Such an energy holds a constant of the PAW file, so only its shift is given, from a reference in the same supercell. Our own code aligns each cell with the perfect one by its far atoms' core levels, and takes out the potential of a charged defect's images, as Kumagai and Oba's point charges (Phys. Rev. B 89, 195205) in the crystal's calculated static permittivity. Bader charges are from critic2, with the smooth valence density summed in the whole density's basins, so they can differ from all-electron ones. The warm-ups start from neutral atoms' density, which in a charged cell draws a harmless warning from VASP's mixer (BRMIX).", "definitions": "A positive shift is to a higher binding energy. It's that between two peaks of one sample, with one Fermi level, in the limit of few defects. A defect that moves the Fermi level also moves all the peaks together, which isn't counted. A charged defect's own potential is counted, with no screening by free carriers or by a nearby defect of the other sign. The initial-state part is from the Kohn–Sham core level in the ground state, and the screening part is the rest, which is negative where the electrons screen the hole better than at the reference. The final state is the one that an SCF with a closed shell reached, and there are no satellites, widths or intensities. Few atoms lie beside a dilute defect, so a shift doesn't show that its peak could be seen. A small v is a vacancy.", "lab_check": "This method missed its lab check, whose mark was a mean miss of 25%. On 36 shifts of a host's atom with one or two known bonds changed, r²SCAN's mean miss was 0.63 eV, or 56% of the measured shifts' mean size (59% in HSE06 and 52% in PBEsol). Of the 34 that were measured at 0.3 eV or more, it gave 33 the right sign and 1 almost no shift, but it gave the smaller shift of Si–H in silicon the wrong sign. All are lines of O, C, Si, Ge or As, so no metal's line was checked, and none was measured at a lone defect in a bulk crystal. They are of the same bond at a surface, at an interface or in a film, where its strain, screening and charge differ. Our shift was too large in 13 of the 14 where our defect was charged (mostly O–H), and too small in 15 of the 22 where it was neutral. On 6 shifts between two forms of a guest, mostly in heavily doped or implanted samples, r²SCAN's mean miss was 2.55 eV (89%), with every sign right. Most of that miss is from two shifts in SiO₂ between forms of opposite charge, which it made about 2.5 times too large.", "known_error": "In our tests in r²SCAN, a cell about twice as large moved 35 shifts at 16 charged defects by a mean 0.02 eV (1.5% of their mean size) and at most 0.08, and 12 shifts at 6 neutral ones by a mean 0.04 eV (6%) and at most 0.15, at a deep defect in silicon. A cutoff of 600 eV with harder PAW files for the light elements moved 20 shifts by a mean 0.01 eV (0.7%). Like atoms' core levels in the perfect cells differ by up to 0.04 eV, and mostly by under 0.01, so a shift of under 0.1 eV means little. Searching 61 defects again, with three times the random moves, found a lower state at 7 of their 183 stable charges (4%).", "notes": ["In the search for starts, another spin was too close to this closed shell to tell which is lower.", "H has no core level."], "lines": [{"line": "Se 3d", "atom": "Se2", "which": "an Se that is bonded to H, and is on or near a site of its own, 1.5 Å from the nearest part of the defect", "neighbours_in_r²SCAN": "1 H at 1.49 Å and 2 W at 2.56 Å", "Bader_charge_in_r²SCAN_e": -0.15, "against": "the line of Se in the perfect crystal", "note": "With the hole the lowest empty level lies only 0.16 eV in r²SCAN and 0.13 eV in PBEsol above the highest filled one, at this k-point. So some charge may have fallen towards that hole, or another final state may lie close by, and this shift is less sure.", "shift_eV": {"r²SCAN": 0.93, "HSE06": 0.96, "PBEsol": 0.81}, "agreement_between_methods": "The three methods agree on the sign. They span 0.15 eV, or 17% of their mean size.", "parts_in_r²SCAN_eV": {"initial_state": 0.78, "screening": 0.15}, "alignment_and_images_included_in_r²SCAN_eV": 0.12, "reference_sites_in_r²SCAN": [{"neighbours": "3 W at 2.52 Å", "Bader_charge_e": -0.54}], "shift_in_r²SCAN_in_a_cell_of_240_sites_eV": 0.91}, {"line": "W 4f", "atom": "W12", "which": "of the W at and around the defect, the one with the largest initial-state shift, which is on or near a site of its own, 3.2 Å from the nearest part of the defect", "neighbours_in_r²SCAN": "6 Se at 2.49 to 2.56 Å", "Bader_charge_in_r²SCAN_e": 1.15, "against": "the line of W in the perfect crystal", "no_value": {"r²SCAN": "With the core hole, the far atoms feel about half of the usual charge or less, by a rough test of ours. So unless a filled defect level is only polarised, the valence band may have given the defect much of an electron, leaving a hole spread over the cell, whose energy this cell can't give."}}, {"line": "Se 3d", "atom": "Se9", "which": "of the Se at and around the defect, the one with the largest negative initial-state shift, which is on or near a site of its own, 2.6 Å from the nearest part of the defect", "neighbours_in_r²SCAN": "2 W at 2.46 to 2.55 Å", "Bader_charge_in_r²SCAN_e": -0.48, "against": "the line of Se in the perfect crystal", "note": "With the hole the lowest empty level lies only 0.17 eV in r²SCAN and 0.14 eV in PBEsol above the highest filled one, at this k-point. So some charge may have fallen towards that hole, or another final state may lie close by, and this shift is less sure.", "shift_eV": {"r²SCAN": -0.76, "HSE06": -0.77, "PBEsol": -0.72}, "agreement_between_methods": "The three methods agree on the sign. They span 0.05 eV, or 7% of their mean size.", "parts_in_r²SCAN_eV": {"initial_state": -0.39, "screening": -0.37}, "alignment_and_images_included_in_r²SCAN_eV": 0.11, "reference_sites_in_r²SCAN": [{"neighbours": "3 W at 2.52 Å", "Bader_charge_e": -0.54}], "shift_in_r²SCAN_in_a_cell_of_240_sites_eV": -0.81}], "structure_in_r²SCAN": {"shape": "One H lies between the sites, with 1 Se at 1.49 Å. A 6-fold site of W is empty, 4.09 Å from the H.", "largest_force_eV_per_Å": 0.02, "triplet_above_the_closed_shell_at_this_structure_and_k_point_eV": 0.15, "nearest_and_most_shifted_atoms": {"columns": "atom, x, y and z (Å from the defect's middle), Bader charge (e), and initial-state shift (eV; Se 3d and W 4f) from its own site in the perfect crystal, or for one of the defect's own atoms from its reference", "rows": ["H1 1.291 0.747 -1.398 -0.06 –", "Se2 0.393 0.227 -0.335 -0.15 +0.78", "Se3 0.176 0.099 2.770 -0.41 +0.34", "Se4 -1.266 -2.606 -0.152 -0.46 -0.07", "Se5 -2.891 0.207 -0.165 -0.45 -0.06", "Se6 -3.000 0.226 3.112 -0.48 -0.33", "Se7 0.345 2.106 -3.444 -0.56 +0.19", "Se8 1.997 -0.757 -3.443 -0.56 +0.19", "Se9 -1.297 -2.735 3.131 -0.48 -0.39", "Se10 3.692 0.214 -0.297 -0.53 +0.40", "Se11 2.038 3.091 -0.293 -0.53 +0.40", "W12 0.408 2.144 1.366 +1.15 +0.63", "W13 2.060 -0.721 1.368 +1.15 +0.63", "W14 -4.601 -0.685 1.490 +1.17 +0.50", "W15 -2.892 -3.649 1.491 +1.17 +0.50", "W16 -2.989 2.103 1.380 +1.16 +0.51", "W17 0.326 -3.649 1.389 +1.17 +0.51", "Se18 -1.297 3.032 -0.274 -0.53 +0.47"]}, "primitive_cell_Å": ["3.2820 0.0000 0.0000", "-1.6410 2.8423 0.0000", "0.0000 0.0000 12.9600"], "supercell_matrix": [[0, -4, 0], [1, 0, 1], [-5, -3, 0]], "nearest_image_Å": 13.1}, "run_times": ["r²SCAN relaxation in VASP, with core levels and a triplet's single point (120 atoms): 785 s on 16 vCPUs (AMD EPYC).", "r²SCAN relaxation of the perfect cell in VASP, with core levels (120 atoms): 341 s on 16 vCPUs (AMD EPYC).", "r²SCAN single point in VASP, and its Bader charges in critic2, 2 runs (120 atoms): 171 to 173 s each on 16 vCPUs (Intel Xeon).", "r²SCAN single points without a core hole and with each, in VASP, from a semilocal warm-up, 3 runs (120 atoms): 311 to 476 s each on 16 vCPUs (AMD EPYC).", "HSE06 single point without a core hole, in VASP, from a semilocal warm-up, 2 runs (120 atoms): 818 to 1,001 s each on 16 vCPUs (AMD EPYC).", "HSE06 single point with a core hole, in VASP, from a semilocal warm-up, 3 runs (120 atoms): 744 to 1,020 s each on 16 vCPUs (AMD EPYC, Intel Xeon).", "PBEsol single points without a core hole and with each, in VASP, from a semilocal warm-up, 2 runs (120 atoms): 219 to 499 s each on 16 vCPUs (AMD EPYC).", "PBEsol single point without a core hole, in VASP, from a semilocal warm-up (120 atoms): 109 s on 16 vCPUs (AMD EPYC).", "r²SCAN relaxation in VASP, with core levels and a triplet's single point (240 atoms): 4,454 s on 32 vCPUs (AMD EPYC).", "r²SCAN relaxation of the perfect cell in VASP, with core levels (240 atoms): 591 s on 32 vCPUs (AMD EPYC).", "r²SCAN single points without a core hole and with each, in VASP, from a semilocal warm-up, 2 runs (240 atoms): 1,540 to 2,985 s each on 32 vCPUs (AMD EPYC)."]}